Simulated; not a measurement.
{"formula": "TaTe2", "space_group": "Fmm2", "property": "electric field gradients and quadrupole couplings", "method": {"name": "r²SCAN+rVV10", "program": "dft", "known_error": "In our tests on 74 crystals, none a known magnet or with a U, 83 quadrupole couplings lay typically 10% from the measured ones, but small ones can be far off, and in four salts with nearly degenerate d orbitals Fe's Mössbauer splittings were mostly 1.6 to 3 times too large."}, "notes": ["The gradients are for atoms at rest. Vzz is the tensor's principal value of largest size. A coupling is the size of eQVzz/h, for the isotope's tabulated quadrupole moment Q (Stone, IAEA, INDC(NDS)-0833, 2021).", "Spin–orbit coupling is left out, which can move the gradients at and beside Ta and Te. In our tests it moved some heavy elements' by next to nothing, and Bi's in Bi₂Se₃ by over half.", "The remaining notes are on the crystal's structure and ground state.", "The magnetic orders were compared without spin–orbit coupling, which is strong on Ta, and can change which is lowest.", "r²SCAN+rVV10 can give a metal moments that are too large, or that the real one lacks, and can choose the wrong order."], "caution": "Some of these results are doubtful; see the notes after them.", "structure": {"cell": {"a": 3.708, "b": 14.279, "c": 6.348}, "sites": [["Ta", "4a", 0, 0, 0], ["Te", "8c", 0, 0.1273, 0.3341]], "relaxed_in": "r²SCAN+rVV10", "starting_structure": "a calculated one from the Alexandria database"}, "values": {"sites": {"Ta": {"Vzz_1e21_V_per_m2": -20.0, "asymmetry": 0.07, "Vzz_axis": "along b", "isotope": "181Ta", "quadrupole_coupling_size_MHz": 1532, "highest_NQR_line_MHz": 328}, "Te": {"Vzz_1e21_V_per_m2": -11.8, "asymmetry": 0.08}}}, "ground_state": {"method": "r²SCAN+rVV10", "program": "dft", "energy_above_hull_meV_per_atom": 29, "magnetic_order": "antiferromagnetic"}, "notes_on_the_results": {"notes": ["By Löwdin's projections, Ta's d orbitals hold 4.05 electrons, and dxy + dx²−y² − (dxz + dyz)/2 − dz² is −0.10, with z along the axis of Vzz. These counts move charge from anions to cations, so they compare only between sites with like neighbours, and to about 0.03 electron. A positive imbalance makes Vzz more positive, but uneven p orbitals, which aren't counted, often outweigh it.", "At Te, a coarser mesh of k-points may change the gradient by up to a quarter, or by 0.04 × 10²¹ V/m² where it is small.", "The gradients are those of the magnetic state, whose order, uneven filling of the orbitals or slight distortion can give a site a gradient or an asymmetry that the structure's symmetry forbids. Where it makes a site's atoms differ, the largest is given. Vzz runs from −11.8 to −11.4 at Te. An NQR line leaves out the hyperfine field of that order, which would split it.", "The remaining notes are on the crystal's structure and ground state.", "The crystal lies 29 meV per atom above another structure of this formula, one from the Materials Project in space group C2/m.", "The ground state's bands, in r²SCAN+rVV10, touch or overlap only slightly, and that functional can close a real gap.", "Spin–orbit coupling takes the ground state's density of states at the Fermi level from 0.12 to 0.30 per eV per atom."]}, "run_times": {"this_property": ["r²SCAN+rVV10 single point with electric field gradients, 2 runs (12 atoms, spin-polarised): 52 s (324 k-points) and 3.4 min (640 k-points) on 16 vCPUs.", "r²SCAN+rVV10 single point (12 atoms, 648 k-points, spin-polarised): 2.4 min on 16 vCPUs (AMD EPYC).", "Together these used 1.8 vCPU-hours."]}}